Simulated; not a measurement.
{"formula": "Hf7B6C3", "space_group": "Cmmm", "property": "plasma frequency and Fermi velocity", "method": {"name": "r²SCAN", "program": "The DFT code and BoltzTraP2 26.3.1", "known_error": "In our tests on 28 metals, its plasma frequencies missed the measured ones by 13% in the median and were mostly too high, most of all in the magnets Fe and FeSn, at 1.7 and 2.6 times the measured."}, "notes": ["BoltzTraP2 interpolated the bands from 690 irreducible k-points. The sums over the Fermi surface are at 300 K, without spin–orbit coupling. The plasma frequency is Drude's, unscreened. All electrons are taken to have one mean free path λ, which isn't calculated. Correlations that make electrons heavier are left out."], "structure": {"cell": {"a": 3.201, "b": 34.505, "c": 3.39}, "sites": [["Hf", "2a", 0, 0, 0], ["Hf", "4i", 0, 0.132, 0], ["Hf", "4i", 0, 0.2897, 0], ["Hf", "4j", 0, 0.4355, 0.5], ["B", "4j", 0, 0.1839, 0.5], ["B", "4j", 0, 0.2368, 0.5], ["B", "4j", 0, 0.3431, 0.5], ["C", "2c", 0.5, 0, 0.5], ["C", "4i", 0, 0.0677, 0]], "relaxed_in": "r²SCAN", "starting_structure": "a calculated one, made by putting other elements into a structure from the Materials Project or the Crystallography Open Database and relaxing it with the learned potential PET-OMat"}, "values": {"plasma_frequency_eV": 3.14, "rms_fermi_velocity_1e5_m_per_s": 4.82, "resistivity_times_mean_free_path_1e-16_ohm_m2": 25.7, "lowest_plasma_frequency_eV": 1.48, "highest_plasma_frequency_eV": 3.89, "resistivity_times_mean_free_path_along_best_axis_1e-16_ohm_m2": 17.9, "resistivity_times_mean_free_path_along_worst_axis_1e-16_ohm_m2": 93.8}, "ground_state": {"method": "r²SCAN", "program": "dft", "energy_above_hull_meV_per_atom": 41, "magnetic_order": "none"}, "notes_on_the_results": {"notes": ["The plasma frequency is 3.89 eV along a, 3.49 along c and 1.48 along b, with a root mean square of 3.14. On their own k-mesh, these sums have 0.19 states per eV and atom at the Fermi level.", "The resistivity times λ is 17.9 × 10⁻¹⁶ Ω m² along a, 19.9 along c and 93.8 along b, with a harmonic mean of 25.7."]}, "run_times": {"this_property": ["r²SCAN single point with band energies, 5 runs (16 atoms, 480 k-points): from 19 s (bands at 128 k-points) to 38 s (bands at 320 k-points) on 16 vCPUs (AMD EPYC), summing to 2.6 min.", "BoltzTraP2, band interpolation and Boltzmann transport, 3 runs (16 atoms, 5 bands): from 3 s (128 irreducible k-points) to 5 s (690 irreducible k-points) on 4 vCPUs (AMD EPYC), summing to 12 s.", "Together these used 42 vCPU-minutes."]}}